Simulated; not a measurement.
{"formula": "Cs3BaPb2F9", "space_group": "P-3m1", "property": "spin–orbit splittings at the band edges", "method": {"name": "r²SCAN with spin–orbit coupling", "program": "dft", "known_error": "In our tests on 11 semiconductors with no atom heavier than tellurium, r²SCAN's split-off energies were typically 5% under the measured ones (in Carrier and Wei, arXiv:cond-mat/0403409), while its gaps are usually too narrow, and its spin splittings have had only one test against measurement (Sakano et al., arXiv:1205.3005)."}, "notes": ["The bands, and so the gap, were made self-consistent with spin–orbit coupling, with no atom moved.", "The crystal has an inversion, which with time reversal keeps every level twofold, so no band's spins are split.", "The remaining notes are on the crystal's structure and ground state.", "Without spin–orbit coupling, the gap in r²SCAN of a halide of Tl or Pb is typically about 10% too narrow.", "With spin–orbit coupling a gap in r²SCAN is usually too narrow, so it needn't be nearer the real one than the gap without."], "structure": {"cell": {"a": 6.879, "c": 8.705}, "sites": [["Cs", "1a", 0, 0, 0], ["Cs", "2d", "1/3", "2/3", 0.2908], ["Ba", "1b", 0, 0, 0.5], ["Pb", "2d", "1/3", "2/3", 0.8333], ["F", "3e", 0.5, 0, 0], ["F", "6i", 0.1659, 0.8341, 0.6828]], "relaxed_in": "r²SCAN", "starting_structure": "a calculated one from the Alexandria database"}, "values": {"r²SCAN_gap_without_the_coupling_eV": 4.35, "r²SCAN_gap_with_the_coupling_eV": 3.55, "valence_top_at": "Γ", "conduction_bottom_at": "Γ", "valence_spin_splitting_meV": 0, "valence_spin_splitting_coefficient_α_eV_Å": 0, "conduction_spin_splitting_meV": 0, "conduction_spin_splitting_coefficient_α_eV_Å": 0}, "ground_state": {"method": "r²SCAN", "program": "dft", "energy_above_hull_meV_per_atom": 40, "magnetic_order": "none"}, "notes_on_the_results": {"notes": ["Without the coupling, the conduction edge at Γ has three levels within 224 meV. With it, the second pair of levels there lies 1.03 eV higher than the first, and the third 1.31 eV higher. The closest fit to one threefold level has a split-off energy of 1.16 eV. That doesn't count as a value, since without the coupling another level lies 691 meV higher, and the coupling here may be strong enough to mingle the two.", "Without the coupling, the valence edge isn't a threefold level that lies clear of the other bands, so it gets no split-off energy."]}, "run_times": {"this_property": ["r²SCAN+SOC single point with band energies (15 atoms, 36 k-points, with a search for the band edges over many further k-points): 13 s on 16 vCPUs (Intel Xeon)."]}}